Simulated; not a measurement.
{"formula": "MoSe2", "space_group": "P6_3/mmc", "property": "a dopant's or impurity's charge states, levels and formation energy", "of": {"defect": "interstitial Cl"}, "series": ["Guests between the atoms in MoSe2 (P6_3/mmc)", "Cl between the atoms in different crystals"], "results": {"r²SCAN+rVV10": {"method": {"name": "r²SCAN+rVV10 supercell at one k-point, searched from several starting structures in PBEsol, corrected for its size, and set against HSE06's band edges, with the energies of the states that are stable or nearly so from a larger supercell of 114 atoms at four k-points", "program": "VASP 6.6.1 for the supercells and the alignment of the band edges, and our DFT code for the host's permittivities, gap in HSE06 and competing phases, with our own scripts for the search, the relaxations and the size correction", "known_error": "As it's run here, against 10 measured levels of interstitials (all in Si or Ge), this method was 0.08 eV off on average, or 7% of the gap (18% at worst), where guessing mid-gap is 27% off. Any that it didn't find in the gap (2) count as at its edge. That passed our mark. The tests of the method as it's run here weren't blind: the calculation, and our rules for which values count, were refined after results on those cases had been seen, though nothing was fitted to them. Formation energies were checked only for 8 interstitial 3d metals in Si, and were 0.43 eV (16%) from measured ones on average, and mostly too low.", "formation_energies": "They are VASP's, all lowered by 0.04 eV, which is our DFT code's difference from it on single points at a charge of −1, each with its own elements. That is because VASP's PAW files here are lighter."}, "values": {"host_band_gap_in_HSE06_eV": 1.39, "stable_charges": [1, -1], "transition_levels": [{"charges": "+1/-1", "above_valence_band_eV": 0.32, "below_conduction_band_eV": 1.08}], "formation_energy_with_fermi_level_at_valence_band_top_eV": {"+1": 3.23, "-1": 3.86}, "formation_energy_with_fermi_level_in_mid_gap_eV": 3.16, "growth_for_these_energies": {"favours_the_defect": "most", "chemical_potentials_from_elements_at_0_K_eV": {"Cl": -1.2}, "in_equilibrium_with": ["Cl₂ gas at 1000 K and 1 bar"]}}, "bader_charges": {"method": "Bader's partition of r²SCAN+rVV10's density in our DFT code, on VASP's structures and spins, in units of e. They are usually much smaller than formal charges.", "by_the_cell's_charge": {"+1": {"guest": -0.27, "nearest_neighbours": [{"element": "Se", "count": 2, "mean_charge": -0.32, "in_the_perfect_crystal": -0.53}]}, "−1": {"guest": -0.55, "nearest_neighbours": [{"element": "Se", "count": 6, "mean_charge": -0.45, "in_the_perfect_crystal": -0.53}]}}}, "second_code": {"method": "Our DFT code repeated the stable states in r²SCAN+rVV10 as single points on VASP's structures and spins, with its own PAW files and its own energies of the elements. It then searched each for a lower electronic state, with the spin free and the atoms held. The structures, the band edges, any change in a larger supercell and any hydrogen-like estimate are taken from the first calculation, so those aren't checked.", "levels_above_valence_band": {"(+1/−1)": {"VASP_eV": 0.32, "dft_eV": 0.32, "difference_as_percent_of_the_gap": 0.4}}, "formation_energy_from_the_elements_in_mid_gap": {"VASP_eV": 2.01, "dft_eV": 1.96, "difference_as_percent": -2.2}, "search_by_charge": {"+1": "It found no state more than 0.05 eV lower.", "−1": "It found no state more than 0.05 eV lower."}}}, "HSE06": {"method": {"name": "HSE06 supercell at one k-point, with the atoms relaxed from where r²SCAN+rVV10 left them after a search in PBEsol, and corrected for its size, with r²SCAN+rVV10's changes of energy in a larger supercell of 114 atoms at four k-points", "program": "Our DFT code, after the semilocal runs in VASP 6.6.1, with our own scripts for the search, the relaxations and the size correction", "known_error": "As it's run here, against 9 measured levels of interstitials (all in Si or Ge), this method was 0.13 eV off on average, or 12% of the gap (28% at worst), where guessing mid-gap is 26% off. Any that it didn't find in the gap (2) count as at its edge. That missed our pass mark, since it lacked over a fifth of the levels. It gave no value for 1 more. The tests of the method as it's run here weren't blind: the calculation, and our rules for which values count, were refined after results on those cases had been seen, though nothing was fitted to them."}, "values": {"host_band_gap_eV": 1.41, "stable_charges": [1, -1], "transition_levels": [{"charges": "+1/-1", "above_valence_band_eV": 0.26, "below_conduction_band_eV": 1.16}]}}, "DD-RSH-CAM": {"method": {"name": "DD-RSH-CAM supercell at one k-point, with the atoms relaxed from where r²SCAN+rVV10 left them after a search in PBEsol, and corrected for its size, with r²SCAN+rVV10's changes of energy in a larger supercell of 114 atoms at four k-points", "program": "Our DFT code, after the semilocal runs in VASP 6.6.1, with our own scripts for the search, the relaxations and the size correction", "known_error": "As it's run here, against 9 measured levels of interstitials (all in Si or Ge), this method was 0.23 eV off on average, or 20% of the gap (54% at worst), and mostly too high, where guessing mid-gap is 26% off. Any that it didn't find in the gap (2) count as at its edge. That missed our pass mark, since it lacked over a fifth of the levels. It gave no value for 1 more. The tests of the method as it's run here weren't blind: the calculation, and our rules for which values count, were refined after results on those cases had been seen, though nothing was fitted to them."}, "values": {"host_band_gap_eV": 1.38, "stable_charges": [1, -1], "transition_levels": [{"charges": "+1/-1", "above_valence_band_eV": 0.27, "below_conduction_band_eV": 1.11}]}}}, "agreement": "The functionals r²SCAN+rVV10, HSE06 and DD-RSH-CAM agree that this defect can turn positive (a donor level) or negative (an acceptor level), and that it is stable at a charge of +1 and −1. A level counts here however deep it is, and needn't dope the crystal. The one level that can be compared is (+1/−1): r²SCAN+rVV10, HSE06 and DD-RSH-CAM put it 23%, 18% and 20% of the way up their gaps, and differ by 5% of the gap. These results aren't independent: the hybrids start from r²SCAN+rVV10's structures and spins, or from each other's, and try no other charge, and r²SCAN+rVV10 takes HSE06's band edges.", "formation_energy_from_the_elements_in_mid_gap": {"about": "The guest comes from its element at 0 K, and any atom that it replaces returns to its own, so no compound limits their chemical potentials. The Fermi level is in the middle of HSE06's gap, and each method has its own lowest charge there. The elements have r²SCAN's structures and magnetic orders in each method, but for weak moments and moves worth under 0.05 eV, and any change that r²SCAN found in a larger supercell is added in each. Unless it's noted otherwise, the r²SCAN and rev-vdW-DF2 values are VASP's, shifted by our DFT code's difference from it on single points in r²SCAN. The HSE06 value comes from the same code and supercells as its levels, with no dispersion forces. The rev-vdW-DF2 value comes from single points in VASP on r²SCAN's structures and spins, at each charge within 0.5 eV of the lowest in r²SCAN. HSE06's and rev-vdW-DF2's formation energies haven't been checked against measurements.", "r²SCAN+rVV10": {"program": "VASP, shifted towards our DFT code", "charge": -1, "energy_eV": 1.96}, "HSE06": {"program": "our DFT code", "charge": -1, "energy_eV": 2.2, "by_charge_with_fermi_level_at_valence_band_top_eV": {"+1": 2.4, "−1": 2.91}}, "rev-vdW-DF2": {"program": "VASP, shifted towards our DFT code", "charge": -1, "energy_eV": 1.73}, "agreement": {"on_the_sign": "they agree", "spread_eV": 0.47, "spread_as_percent_of_the_mean_size": 24}}, "explaining_quantities": {"about": "These are for the first supercell, and the charges that came out stable, except those whose energy is only an estimate. Each functional relaxes from the last one's structure, and stops once it's predicted to gain under 8 meV more (16 in r²SCAN, after its first step), so distances may be a few hundredths of an Å off its own minimum, or still the last one's. One k-point can split bonds that should be equal, by as much as 6% for a soft centre in a narrow gap, and so a splitting of that size doesn't show a real distortion. A guest's move off its site may be false too. Orbitals are Kohn–Sham ones at the supercell's one k-point, which misses the band edges, and count from that functional's own valence-band top with no correction for the cell's charge, so they aren't transition levels. The nearest atoms needn't all be bonded.", "host_band_edges_on_r²SCAN+rVV10's_structure_with_the_mean_potentials_aligned": {"r²SCAN+rVV10": {"valence_band_top_eV": 0.0, "conduction_band_bottom_eV": 0.98}, "HSE06": {"valence_band_top_eV": -0.24, "conduction_band_bottom_eV": 1.15}}, "host_static_permittivity_in_r²SCAN_principal_values": [6.8, 16.4, 16.4], "r²SCAN+rVV10": {"moments_and_shares": "within VASP's atomic spheres", "by_charge": {"+1": {"nearest_atoms_Å": {"Se": [2.25, 2.34, 3.08, 3.08]}, "largest_move_of_a_host_atom_Å": 0.48, "the_cell's_moment_μB": 0, "highest_filled_orbital": {"eV": -0.16, "percent_on_the_guest": 0}, "lowest_empty_orbital": {"eV": 0.82, "percent_on_the_guest": 16}}, "-1": {"nearest_atoms_Å": {"Se": [2.71, 2.71, 2.71, 2.71, 2.72, 2.72]}, "largest_move_of_a_host_atom_Å": 0.24, "the_cell's_moment_μB": 0, "highest_filled_orbital": {"eV": -0.13, "percent_on_the_guest": 1}, "lowest_empty_orbital": {"eV": 1.23, "percent_on_the_guest": 0}}}}, "HSE06": {"moments_and_shares": "Hirshfeld's and Voronoi's, in our DFT code", "by_charge": {"+1": {"nearest_atoms_Å": {"Se": [2.24, 2.33, 3.09, 3.1]}, "largest_move_of_a_host_atom_Å": 0.46, "the_cell's_moment_μB": 0, "highest_filled_orbital": {"eV": -0.17, "percent_on_the_guest": 0}, "lowest_empty_orbital": {"eV": 1.23, "percent_on_the_guest": 16}}, "-1": {"nearest_atoms_Å": {"Se": [2.72, 2.72, 2.72, 2.72, 2.73, 2.73]}, "largest_move_of_a_host_atom_Å": 0.24, "the_cell's_moment_μB": 0, "highest_filled_orbital": {"eV": -0.15, "percent_on_the_guest": 1}, "lowest_empty_orbital": {"eV": 1.68, "percent_on_the_guest": 0}}}}, "DD-RSH-CAM": {"moments_and_shares": "Hirshfeld's and Voronoi's, in our DFT code", "by_charge": {"+1": {"nearest_atoms_Å": {"Se": [2.25, 2.33, 3.09, 3.1]}, "largest_move_of_a_host_atom_Å": 0.46, "the_cell's_moment_μB": 0, "highest_filled_orbital": {"eV": -0.15, "percent_on_the_guest": 0}, "lowest_empty_orbital": {"eV": 1.25, "percent_on_the_guest": 15}}, "-1": {"nearest_atoms_Å": {"Se": [2.71, 2.72, 2.72, 2.72, 2.73, 2.73]}, "largest_move_of_a_host_atom_Å": 0.24, "the_cell's_moment_μB": 0, "highest_filled_orbital": {"eV": -0.13, "percent_on_the_guest": 1}, "lowest_empty_orbital": {"eV": 1.66, "percent_on_the_guest": 0}}}}}, "structure": {"host": {"relaxed_in": "r²SCAN+rVV10", "relaxed_by": "our DFT code", "cell": {"a": 3.305, "c": 13.093}, "sites": [["Mo", "2c", "1/3", "2/3", 0.25], ["Se", "4f", "1/3", "2/3", 0.6234]], "starting_structure": "a calculated one from the Materials Project"}, "defect_in_r²SCAN+rVV10": {"supercell_vectors_Å": [[9.916, 0.0, 0.0], [4.958, 8.588, 0.0], [0.0, 0.0, 13.093]], "the_16_nearest_atoms_from_the_guest_by_charge_Å": {"+1": [["Se", 0.05, -0.92, -2.05], ["Se", 0.01, 1.07, 2.08], ["Se", -1.63, -1.85, 1.84], ["Se", -1.59, 1.98, -1.75], ["Se", 1.66, -1.84, 1.83], ["Se", 1.69, 1.97, -1.75], ["Mo", 0.05, 1.08, -3.46], ["Mo", 0.01, -0.93, 3.54], ["Se", -3.25, -0.91, -1.7], ["Se", 3.35, -0.91, -1.7], ["Se", -3.28, 1.04, 1.79], ["Se", 3.32, 1.05, 1.78], ["Mo", -1.68, -1.9, -3.42], ["Mo", 1.79, -1.91, -3.42], ["Mo", -1.71, 2.03, 3.5], ["Mo", 1.73, 2.03, 3.5]], "-1": [["Se", 0.0, -1.98, 1.84], ["Se", 0.0, 1.99, -1.84], ["Se", -1.72, 1.0, 1.84], ["Se", 1.72, -0.99, -1.84], ["Se", -1.73, -1.0, -1.84], ["Se", 1.73, 1.01, 1.84], ["Mo", 1.66, -0.95, 3.43], ["Mo", -1.65, 0.95, -3.43], ["Mo", 0.0, -1.91, -3.43], ["Mo", 0.0, 1.92, 3.43], ["Mo", -1.66, -0.96, 3.43], ["Mo", 1.66, 0.96, -3.44], ["Se", 3.3, -1.89, 1.74], ["Se", -3.29, -1.9, 1.74], ["Se", -3.29, 1.9, -1.74], ["Se", 0.0, -3.81, -1.74]]}}}, "notes": {"on all the methods": ["Charges from +1 to −1 were calculated, in a supercell of 54 atoms whose images lie 9.9 Å apart. There, at one mean-value k-point, away from Γ, VASP relaxed 38 defect structures with PBEsol, and then, with r²SCAN+rVV10, the best at each charge that the defect held. A relaxation stops, often at its first step in the second functional, once it is predicted to gain under 4 meV more in the first or 8 meV in the second (16 after its first step), and that gain is counted. One that runs out of steps may have up to 50 meV left. The size correction (after Kumagai and Oba) uses a static permittivity of 6.8 to 16.4 by axis. That correction takes the crystal as uniform, and served for the search's comparisons of sites, structures and spins in PBEsol and r²SCAN+rVV10, and for relaxation energies. For the formation energies and levels it was then replaced, in each functional and supercell, by a like correction for a Gaussian charge in a stack of dielectric slabs, one for each layer, with 0.6 Å of vacuum between them and the same overall permittivities. That includes a dipole across the nearest gap between layers, whose size was matched to the far atoms' potentials. None of the tests against measurements used the slabs. Of the structures in PBEsol, 24 began from random places, at charges of +1 and −1. Where PBEsol left other forms near the best there, the lowest few were relaxed in r²SCAN+rVV10 too. Last, one in PBEsol began from the best structure of a nearby charge. That stage, with its finds carried to nearby charges, lowered the first supercell's own state by 0.11 eV at +1.", "Each layer's mean position in its plane was held, since in a supercell one defect can make whole layers slide, as it couldn't in a large crystal.", "Only its likeliest places and some random ones were calculated, so a lower one may have been missed.", "A guest that takes a host atom's site, and leaves that atom between the others, can count as this defect too, but the search often misses such forms. The values aren't compared with those of the two as separate defects, which may cost less.", "Only the nearest neighbours are listed, so longer bonds may be left out.", "Every value leaves out spin–orbit coupling, which in r²SCAN+rVV10 hardly changes the host's gap.", "The host was relaxed with its symmetry kept. On a coarser k-mesh that both codes took, VASP's gap with the supercell's PAW files differs from our DFT code's in HSE06 by −0.001 eV (−0.1%), and in DD-RSH-CAM by +0.014 eV (+1.0%).", "DD-RSH-CAM's share of exact exchange comes from the electronic permittivity in r²SCAN, and wasn't made self-consistent. Fitted to the screening in the random-phase approximation on r²SCAN's bands, its inverse range is 1.35 Å⁻¹.", "The search can still miss a lower structure. In 91 settled defects of a random sample, twelve further random starting structures at each charge that they held lowered the least energy at some Fermi level by over 0.1 eV in 11, in r²SCAN's first supercell. The median of those falls was 0.4 eV (17% of the gap), and the largest 1.9 eV. Counting unstable charges too, 27 of 424 states fell by over 0.1 eV. This record's values include no such further random structures.", "At a charge of +1, the stage with random starts replaced the search's earlier state, for a gain of under 0.5 eV. That earlier state didn't go on to any larger supercell or hybrid, where it could be the lower. ", "To scale any error here, 0.1 eV is 7.2% of this crystal's gap in HSE06. The tests and other runs of ours that the methods' notes cite mostly used earlier builds of the programs."], "on r²SCAN+rVV10": ["Aligned by the mean electrostatic potential, HSE06's valence-band top lies 0.24 eV below r²SCAN+rVV10's, and its conduction-band bottom 0.18 eV above r²SCAN+rVV10's, whose gap is 0.98 eV with the supercell's settings. Unless it is said below, a deep level stays put while those edges move, so its depth changes by that edge's shift.", "With r²SCAN+rVV10, VASP also relaxed the states that are stable or nearly so in a larger supercell, of 114 atoms whose images lie 14.4 Å apart, and corrected them likewise. That changed their energies by 0.00 eV at +1 and +0.10 eV at −1. In that cell they and the perfect crystal were last relaxed with four k-points in place of one, which by itself changed their energies by up to 0.01 eV. The results include those changes, while the structures are the first cell's. Any other charge takes the change of the nearest one that was repeated. Counting from the valence-band top, the first cell alone gave (+1/−1) at 0.27 eV. A still larger cell might move the formation energy by up to as much again, either way.", "The level (+1/−1) takes more than one electron at once (negative U), and there the charge 0 lies 0.23 eV higher by a hydrogen-like estimate.", "At a charge of −1, it has 6 Se at 2.71 Å. At a charge of +1, it has 2 Se at 2.25 to 2.34 Å.", "From its element at 0 K, whatever else that would form, it costs 1.20 eV less.", "Cl₂ is taken as no richer than at 1000 K and 1 bar, and all else is at 0 K.", "The supercell's shape and volume were held, and the strain around this Cl reaches its images, so the formation energies may be too high or too low.", "The chemical potentials rest on energies at 0 K in r²SCAN+rVV10, by our DFT code, of the elements, the host and any competing phases, each relaxed within its symmetry and searched for lower magnetic states in small cells. Those phases were picked from lists of known and predicted crystals by earlier calculations and learned potentials' estimates, so one may have been missed. Unmeasured cells that seem to be only the host with a little of the guest weren't counted."], "on HSE06": ["Our DFT code then relaxed the perfect cell and two of the defect's structures in HSE06, on the same lattice but without dispersion forces. The perfect cell's atoms moved by up to 0.02 Å, which gained 0.16 eV, and the defect's structures were given the same moves beforehand. The valence-band top and the gap of 1.41 eV are HSE06's by our DFT code for the crystal's own cell, whose atoms were relaxed likewise, but on a k-mesh and with its symmetry kept. That widened the gap by 0.02 eV.", "At each structure's end our DFT code searched for a lower electronic state, with the net spin free. The atoms were held in that search, so it can miss a state that is lower only once they have moved. For the states that count it found none more than 0.03 eV lower.", "With r²SCAN+rVV10, VASP also relaxed the states that are stable or nearly so in a larger supercell, of 114 atoms whose images lie 14.4 Å apart, and corrected them likewise. That changed their energies by 0.00 eV at +1 and +0.10 eV at −1. In that cell they and the perfect crystal were last relaxed with four k-points in place of one, which by itself changed their energies by up to 0.01 eV. HSE06 wasn't run in that cell, and its energies at those charges are given the same changes. Any other charge takes the change of the nearest one that was repeated.", "As the Fermi level rises through the gap, the defect's charge goes from +1 to −1. (+1/−1) lies 0.26 eV above the valence-band top and 1.16 eV below the conduction-band bottom. It takes more than one electron at once (negative U), and there the charge 0 lies 0.17 eV higher by a hydrogen-like estimate.", "Counting from the valence-band top, the study from r²SCAN+rVV10's energies, in HSE06's gap of 1.39 eV on r²SCAN's structure, has (+1/−1) at 0.32 eV.", "At a charge of −1, it has 6 Se at 2.72 Å. At a charge of +1, it has 2 Se at 2.24 to 2.33 Å.", "The defect's own relaxation in HSE06 gained 0.02 eV at +1 and 0.01 eV at −1."], "on DD-RSH-CAM": ["Our DFT code then relaxed the perfect cell and two of the defect's structures in DD-RSH-CAM, on the same lattice but without dispersion forces. The perfect cell's atoms moved by up to 0.02 Å, which gained 0.14 eV, and the defect's structures were given the same moves beforehand. The valence-band top and the gap of 1.38 eV are DD-RSH-CAM's by our DFT code for the crystal's own cell, whose atoms were relaxed likewise, but on a k-mesh and with its symmetry kept. That widened the gap by 0.02 eV. DD-RSH-CAM's share of exact exchange falls from 100% at short range to 8% at long range, which is the inverse of the crystal's electronic permittivity, and is half way between at 0.4 Å. Where a band edge is made of d levels whose shell isn't full, DD-RSH-CAM's gap can be far too wide: by 1 to 3 eV in the monoxides from MnO to NiO (Liu et al., 2020, J. Phys.: Condens. Matter 32, 015502). In our tests it is 0.7 eV too wide in TiO₂, whose shell is empty, and in LiCoO₂, whose cobalt has no moment, it is 6.5 eV where HSE06 gives 4.2.", "At each structure's end our DFT code searched for a lower electronic state, with the net spin free. The atoms were held in that search, so it can miss a state that is lower only once they have moved. For the states that count it found none more than 0.03 eV lower.", "With r²SCAN+rVV10, VASP also relaxed the states that are stable or nearly so in a larger supercell, of 114 atoms whose images lie 14.4 Å apart, and corrected them likewise. That changed their energies by 0.00 eV at +1 and +0.10 eV at −1. In that cell they and the perfect crystal were last relaxed with four k-points in place of one, which by itself changed their energies by up to 0.01 eV. DD-RSH-CAM wasn't run in that cell, and its energies at those charges are given the same changes. Any other charge takes the change of the nearest one that was repeated.", "As the Fermi level rises through the gap, the defect's charge goes from +1 to −1. (+1/−1) lies 0.27 eV above the valence-band top and 1.11 eV below the conduction-band bottom. It takes more than one electron at once (negative U), and there the charge 0 lies 0.19 eV higher by a hydrogen-like estimate.", "Counting from the valence-band top, the study from r²SCAN+rVV10's energies, in HSE06's gap of 1.4 eV, has (+1/−1) at 0.32 eV. That puts (+1/−1) 1.08 eV below HSE06's conduction-band bottom.", "At a charge of −1, it has 6 Se at 2.72 Å. At a charge of +1, it has 2 Se at 2.25 to 2.33 Å.", "The defect's own relaxation in DD-RSH-CAM gained 0.02 eV at +1 and 0.01 eV at −1."]}, "run_times": ["HSE06 single point, with a search for lower states, in our DFT code (54 atoms): 1,476 s on 8 vCPUs (Intel Xeon).", "HSE06 relaxation, with a search for lower states, in our DFT code, 3 runs (54 to 55 atoms): 385 to 1,297 s each on 8 vCPUs (AMD EPYC, Intel Xeon).", "HSE06 band edges of the host in our DFT code, 2 runs (6 atoms): 14 to 16 s each on 16 vCPUs (AMD EPYC, Intel Xeon).", "HSE06 relaxation of the host's own cell in our DFT code (6 atoms): 10 s on 8 vCPUs (AMD EPYC).", "DD-RSH-CAM single point, with a search for lower states, in our DFT code (54 atoms): 1,302 s on 8 vCPUs (Intel Xeon).", "DD-RSH-CAM relaxation, with a search for lower states, in our DFT code, 3 runs (54 to 55 atoms): 599 to 1,403 s each on 8 vCPUs (Intel Xeon).", "DD-RSH-CAM band edges of the host in our DFT code, 2 runs (6 atoms): 22 to 23 s each on 16 vCPUs (AMD EPYC, Intel Xeon).", "DD-RSH-CAM relaxation of the host's own cell in our DFT code (6 atoms): 13 s on 8 vCPUs (AMD EPYC).", "HSE06 single point of a reference in our DFT code (2 atoms): 5 s on 8 vCPUs (AMD EPYC).", "r²SCAN+rVV10 single point, with a search for lower states, in our DFT code, 3 runs (54 to 55 atoms): 101 to 125 s each on 8 vCPUs (AMD EPYC).", "r²SCAN+rVV10 single point of a reference in our DFT code (2 atoms): 4 s on 8 vCPUs (AMD EPYC)."]}